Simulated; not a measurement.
{"formula": "La2MgFeC", "space_group": "P4/mmm", "property": "magnetic ground state among collinear orders", "method": {"name": "r²SCAN", "program": "dft", "known_error": "On metals of V to Ni other than oxides and halides in our tests, it told rightly whether a magnet has a net moment or is an antiferromagnet in 82 of 96, made strong magnets' net moments 14% too large on average, and gave moments to 13 of 22 that have no magnetic order. Its competing phases and elements may have used any of our builds. Put on one zero, their energies agreed within 0.13 meV per atom in nine of ten, but about one magnetic run in fifty ended in another state."}, "notes": ["The moments are spins alone, and a site's is that within a sphere whose radius is about 0.4 of its atom's shortest bond.", "r²SCAN puts the magnetic metals Cr, Fe and Co too low in energy beside many of their compounds, so one that has been made can seem unstable, most of all where that element is among its competing phases.", "Plain r²SCAN's moments in the antiferromagnetic metals that we tested were about right where the measured ones are large, but 1 to 2 μB too high where those are about 2 μB or less. Plain r²SCAN also gives moments, small or large, to many metals that have no magnetic order."], "caution": "Some of these results are doubtful; see the notes after them.", "values": {"magnetic_order": "antiferromagnetic", "kind_of_order_is_decided_in_this_method": true, "net_moment_μB_per_formula_unit": 0.0, "site_moments_μB": {"Mg": [0.06, -0.06], "Fe": [2.14, -2.14]}, "list_of_orders": [{"order": "the ground state's order (spins opposed in all of the Fe–Fe pairs at 3.77 Å and none at 5.50 Å)", "energy_meV_per_magnetic_atom": -185}, {"order": "spins opposed in all of the Fe–Fe pairs at 3.77 Å and half at 5.50 Å", "energy_meV_per_magnetic_atom": -131}, {"order": "spins opposed in all of the Fe–Fe pairs at 3.77 Å and all at 5.50 Å", "energy_meV_per_magnetic_atom": -114}, {"order": "spins opposed in none of the Fe–Fe pairs at 3.77 Å and half at 5.50 Å", "energy_meV_per_magnetic_atom": -0.5}, {"order": "parallel spins", "energy_meV_per_magnetic_atom": 0}]}, "structure": {"cell": {"a": 5.47, "c": 3.799}, "sites": [["La", "2e", 0, 0.5, 0.5], ["Mg", "1a", 0, 0, 0], ["Fe", "1c", 0.5, 0.5, 0], ["C", "1d", 0.5, 0.5, 0.5]], "relaxed_in": "r²SCAN", "starting_structure": "a calculated one from the Alexandria database"}, "ground_state": {"method": "r²SCAN", "program": "dft", "energy_above_hull_meV_per_atom": 92}, "notes_on_the_results": {"notes": ["By their coarse meshes of k-points, the list's energies can be several meV off.", "Spins are opposed in all of the Fe–Fe pairs at 3.80 Å and in none at 5.47 Å. The spins form alternating (001) layers, 3.8 Å apart.", "This is the lowest state found from 11 collinear starts. The list's distances and energies, per Fe, are from rougher runs with fewer k-points, on the structure relaxed from parallel spins. With the two compared states relaxed and with the full k-points, this state lies 197 meV per Fe below parallel spins. The list leaves out further states, from +2.3 up."]}}